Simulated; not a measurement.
{"stack_from_the_bottom_up": "Ru(0001) | Rh2Si-terminated RhSi(101)", "subject": "The electrical resistance and the adhesion of a clean, sharp join of two conductors, as at the floor of a via in a chip's wiring.", "series": ["Sharp joins with Ru(0001) (what changes is the other conductor, and with it the match of the lattices)", "Sharp joins with Rh2Si-terminated RhSi(101) (what changes is the other conductor, and with it the match of the lattices)"], "method": {"structure": "Plane-wave PAW r²SCAN in our DFT code, at 0 K, with a smooth cutoff centred on 450 eV and no spin–orbit coupling. The slab has 132 atoms and 77 Å², with vacuum beyond it and a dipole correction. Its crystals share one plane lattice, at which each bulk was relaxed along the normal. Each lead's outer planes keep that bulk's spacing, and the upper ones move as one block. The rest was relaxed with 12 k-points in the plane and 0.2 eV of Gaussian smearing, without spin.", "search": "The learned potentials PET-MAD-XS and PET-MAD proposed forms, in 495 relaxations and short anneals. Those varied each crystal's translation and twin, and the number of each lead's atoms at its face (by whole formula units), which come from or go to its bulk. 2 of 2 independent searches ended within 0.01 J/m² of PET-MAD's lowest. r²SCAN relaxed 7 forms, and the lowest that kept both leads' crystals whole is given. The faces, their terminations and orientation, and the repeat were chosen, and not searched. The interfaces were kept sharp, so mixing and reaction weren't tried.", "resistance": "Landauer transmission at zero bias between two semi-infinite perfect crystals, from plane-wave PAW DFT in our DFT code, in r²SCAN, PBEsol and LAK (the meta-GGA of Lebeda, Aschebrock and Kümmel), all on one structure. The junction's potential comes from a slab of 252 atoms, with about 15 Å or more of each crystal, k-points that span 38 Å or more, a Gaussian smearing of 0.1 eV and no search for lower electronic states. Each crystal's potential comes from a bulk run of its own. The plane waves fade out smoothly around 450 eV in r²SCAN, 360 eV in PBEsol and 570 eV in LAK. The conductance per area, G, is averaged over the electrons' energies at 300 K, with the atoms at rest, and is summed over 62 inequivalent k-points in r²SCAN, on a fixed mesh of 12×10. With G₁ and G₂ the perfect crystals' ballistic conductances, the specific resistance is 1/G − (1/G₁ + 1/G₂)/2, a formula that takes the arriving electrons' directions to be randomised. 1 fΩ m² is 10⁻¹⁵ Ω m².", "adhesion": "The work of adhesion parts two materials. A bare lead is left with a perfect, pure face, for which any atoms come from or go to its bulk. Each half keeps the stack's plane lattice, and was shaken and relaxed by r²SCAN, with no search for reconstructions. The energies are single points with 24 k-points and 0.15 eV of smearing, extrapolated to none, each with a search for lower electronic states, which tries other magnetic orders in r²SCAN only. PBEsol and RPBE use r²SCAN's structures, scaled evenly to their own mean volume of the two leads."}, "checks_and_errors": {"resistance": "This method missed its lab check. On sharp joins of 27 pairs of elemental metals, the main method differed from the resistances measured in cold, mostly sputtered multilayers by a factor of 1.8 on average, with 16 too high, and several off by over threefold. A magnet counted by a quarter of the sum of its two spins' resistances. Without the 4 pairs that mix most in those samples the mean factor was 1.6. Where two pairs' measurements differ by over 75%, it ordered them rightly 83% of the time. Through a layer of h-BN it was many orders of magnitude under the one measurement, whose transferred sheet may not have been in clean contact. We found no usable measurement for a conducting liner, a residue or a compound's join. As a second code, SIESTA with TBtrans repeated 88 of our smaller junctions in PBEsol, on the same structures and by the same formula. Of those, 53 had a liner or residue, and 81 were drawn at random. It gave no result on 2 more. It hadn't finished 2 more. Our DFT code's whole resistance differed from SIESTA's by a median 1.9%, and by at most 17%.", "adhesion": "Works of adhesion missed our lab check, on 12 similar pairs, nearly all with Cu. Clean cells at 0 K differed from the measurements, most of which were made hot, by 99% of their size on average (10 too high).", "our_tests_of_these_stacks": "In 12 stacks, longer leads with refined k-points moved the resistance by under 4%, but by 9% through graphene. In eight, denser k-points moved the work by under 1%. Relaxing 4 Å more of each lead moved the work by up to 3%, and the resistance by up to 4% in six joins and by 5, 9 and 21% through three crystalline films. In 12 joins drawn at random, a search of twice the effort from another seed found a form over 0.01 J/m² lower once, by 0.02 J/m². Another orientation can change both values far more. ", "limits": "A real join is often rough, mixed or contaminated. A small repeat has no widely spaced misfit dislocations, and fixes the crystals' orientation and strain."}, "layers_in_r²SCAN": {"lower Ru": {"crystal": "hcp", "surface_cells": 12, "principal_strains_in_the_plane_percent": [2.1, -0.5], "strain_along_the_normal_percent": -0.4}, "upper RhSi": {"crystal": "MnP type", "axes_of_its_indices_A": [5.5, 3.1, 6.4], "surface_cells": 3, "principal_strains_in_the_plane_percent": [0.5, -2.0], "strain_along_the_normal_percent": 0.6, "least_angle_between_its_closest_rows_and_those_of_the_crystal_below_deg": 0}, "atoms_added_to_the_lower_and_the_upper_lead's_perfect_face": [0, 0]}, "resistance": {"by_method": {"r²SCAN": {"specific_resistance_fOhm_m2": 5.47, "conductance_per_fOhm_m2": 0.1201, "perfect_crystal's_ballistic_conductance_per_fOhm_m2": {"lower Ru": 1.67, "upper RhSi": 0.195}, "percent_of_channels_reflected": {"lower Ru": 92.8, "upper RhSi": 38.6}, "percent_that_must_reflect_for_want_of_a_channel_at_the_same_wavevector_of_this_cell": {"lower Ru": 88.0, "upper RhSi": 0.0}, "change_in_the_resistance_on_every_other_k_point_percent": 2.0}, "PBEsol": {"specific_resistance_fOhm_m2": 5.43, "conductance_per_fOhm_m2": 0.1209, "perfect_crystal's_ballistic_conductance_per_fOhm_m2": {"lower Ru": 1.67, "upper RhSi": 0.197}, "percent_of_channels_reflected": {"lower Ru": 92.7, "upper RhSi": 38.6}, "percent_that_must_reflect_for_want_of_a_channel_at_the_same_wavevector_of_this_cell": {"lower Ru": 88.0, "upper RhSi": 0.0}, "change_in_the_resistance_on_every_other_k_point_percent": 2.6}, "LAK": {"specific_resistance_fOhm_m2": 5.63, "conductance_per_fOhm_m2": 0.1172, "perfect_crystal's_ballistic_conductance_per_fOhm_m2": {"lower Ru": 1.68, "upper RhSi": 0.192}, "percent_of_channels_reflected": {"lower Ru": 93.0, "upper RhSi": 39.1}, "percent_that_must_reflect_for_want_of_a_channel_at_the_same_wavevector_of_this_cell": {"lower Ru": 89.0, "upper RhSi": 0.0}, "change_in_the_resistance_on_every_other_k_point_percent": 1.2}}, "range_across_methods_as_percent_of_their_mean": 3.6, "what_it_adds_to_a_via_of_10_by_10_nm_in_r²SCAN_ohm": 54.7, "specific_resistance_if_the_join_scattered_every_electron_at_random_from_r²SCAN's_leads_fOhm_m2": 2.86}, "adhesion": {"lower Ru | upper RhSi": {"work_of_adhesion_J_m2": {"r²SCAN": 3.73, "PBEsol": 4.05, "RPBE": 3.04}, "work_functions_of_the_parted_faces_in_r²SCAN_eV": {"lower half": 4.93, "upper half": 4.44}}}, "other_low_forms": [{"r²SCAN_energy_over_the_given_form_J_m2": 0.001, "r²SCAN_specific_resistance_fOhm_m2": 5.59, "doubts": ["Some of these results are doubtful; see the notes after them."], "notes_on_the_results": {"doubts": ["In r²SCAN: a crystal's potential in the slab strays from its bulk's by over 0.15 eV somewhere, so the slab may be too short.", "In r²SCAN: a crystal has few channels. "]}}], "with_copper_for_comparison": {"Cu(111) | Ru(0001)": {"specific_resistance_fOhm_m2": {"r²SCAN": 1.05, "PBEsol": 1.06, "LAK": 1.04}, "work_of_adhesion_J_m2": {"r²SCAN": 3.33, "PBEsol": 3.56, "RPBE": 2.57}}, "Cu(111) | Rh2Si-terminated RhSi(101)": {"specific_resistance_fOhm_m2": {"r²SCAN": 5.34, "PBEsol": 5.37, "LAK": 5.42}, "work_of_adhesion_J_m2": {"r²SCAN": 2.67, "PBEsol": 2.89, "RPBE": 1.96}}}, "bonds_and_charges_in_r²SCAN": {"lower Ru | upper RhSi": {"about": "The upper RhSi's first layer here also takes in atoms from beneath its outermost ones, and the spacing counts from the mean height of them all.", "their_ranges_of_heights_A": [0.18, 1.08], "pairs_of_the_two_materials": {"Ru-Si": {"shortest_A": 2.33, "within_3.07_A": {"per_nm2": 23.3, "mean_A": 2.55}}, "Ru-Rh": {"shortest_A": 2.66, "within_3.44_A": {"per_nm2": 22.0, "mean_A": 2.88}}}, "atoms_at_the_interface": {"lower Ru": {"Ru": {"atoms": 12, "mean_bader_charge_e": -0.12}}, "upper RhSi": {"Rh": {"atoms": 6, "mean_bader_charge_e": -0.88}, "Si": {"atoms": 6, "mean_bader_charge_e": 0.78}}}}, "the leads' deeper relaxed planes": {"lower Ru": {"Ru": {"atoms": 24, "mean_bader_charge_e": 0.01}}, "upper RhSi": {"Si": {"atoms": 12, "mean_bader_charge_e": 0.94}, "Rh": {"atoms": 12, "mean_bader_charge_e": -0.8}}}, "net_bader_charge_e_per_nm2": {"lower Ru": -1.6, "upper RhSi": 1.6}}, "notes": ["In r²SCAN and LAK: a crystal's potential in the slab strays from its bulk's by over 0.15 eV somewhere, so the slab may be too short.", "In r²SCAN, PBEsol and LAK: a crystal has few channels. "], "structure": {"about": "The relaxed slab. Its first 24 atoms and its next 36 are perfect crystal, which the lower and the upper lead continue.", "cell_A": [[8.2821, 0.0, 0.0], [0.0, 9.3186, 0.0], [0.0, 0.0, 36.0]], "atoms_A": [["Ru", 0.0, -0.005, 8.622], ["Ru", 6.902, 2.325, 8.622], ["Ru", 5.521, 4.655, 8.622], ["Ru", 4.141, 6.984, 8.622], ["Ru", 2.761, -0.005, 8.622], ["Ru", 1.38, 2.325, 8.622], ["Ru", 0.0, 4.655, 8.622], ["Ru", 6.902, 6.984, 8.622], ["Ru", 5.521, -0.005, 8.622], ["Ru", 4.141, 2.325, 8.622], ["Ru", 2.761, 4.655, 8.622], ["Ru", 1.38, 6.984, 8.622], ["Ru", 1.38, 8.547, 6.5], ["Ru", 0.0, 1.558, 6.5], ["Ru", 6.902, 3.887, 6.5], ["Ru", 5.521, 6.217, 6.5], ["Ru", 4.141, 8.547, 6.5], ["Ru", 2.761, 1.558, 6.5], ["Ru", 1.38, 3.887, 6.5], ["Ru", 0.0, 6.217, 6.5], ["Ru", 6.902, 8.547, 6.5], ["Ru", 5.521, 1.558, 6.5], ["Ru", 4.141, 3.887, 6.5], ["Ru", 2.761, 6.217, 6.5], ["Si", 7.254, 7.128, 22.966], ["Si", 7.254, 0.915, 22.966], ["Si", 7.254, 4.022, 22.966], ["Si", 3.663, 7.128, 23.448], ["Si", 3.663, 0.915, 23.448], ["Si", 3.663, 4.022, 23.448], ["Rh", 5.464, 5.575, 23.685], ["Rh", 5.464, 8.681, 23.685], ["Rh", 5.464, 2.469, 23.685], ["Rh", 1.293, 7.128, 23.706], ["Rh", 1.293, 0.915, 23.706], ["Rh", 1.293, 4.022, 23.706], ["Rh", 3.224, 5.575, 25.387], ["Rh", 3.224, 8.681, 25.387], ["Rh", 3.224, 2.469, 25.387], ["Rh", 7.336, 7.128, 25.407], ["Rh", 7.336, 0.915, 25.407], ["Rh", 7.336, 4.022, 25.407], ["Si", 0.854, 5.575, 25.644], ["Si", 0.854, 8.681, 25.644], ["Si", 0.854, 2.469, 25.644], ["Si", 5.546, 5.575, 26.126], ["Si", 5.546, 8.681, 26.126], ["Si", 5.546, 2.469, 26.126], ["Si", 3.68, 7.128, 27.176], ["Si", 3.68, 0.915, 27.176], ["Si", 3.68, 4.022, 27.176], ["Si", 0.089, 7.128, 27.658], ["Si", 0.089, 0.915, 27.658], ["Si", 0.089, 4.022, 27.658], ["Rh", 1.89, 5.575, 27.895], ["Rh", 1.89, 8.681, 27.895], ["Rh", 1.89, 2.469, 27.895], ["Rh", 6.001, 7.128, 27.915], ["Rh", 6.001, 0.915, 27.915], ["Rh", 6.001, 4.022, 27.915], ["Ru", 1.446, 8.503, 14.842], ["Ru", 0.023, 1.532, 15.018], ["Ru", 6.946, 3.885, 15.018], ["Ru", 5.549, 6.171, 14.977], ["Ru", 4.133, 8.566, 14.941], ["Ru", 2.763, 1.542, 14.975], ["Ru", 1.382, 3.943, 14.972], ["Ru", 0.007, 6.228, 14.923], ["Ru", 6.898, 8.522, 15.024], ["Ru", 5.483, 1.611, 15.02], ["Ru", 4.125, 3.901, 14.923], ["Ru", 2.727, 6.237, 14.945], ["Ru", 8.262, 0.001, 12.879], ["Ru", 6.909, 2.326, 12.872], ["Ru", 5.537, 4.639, 12.888], ["Ru", 4.141, 6.986, 12.863], ["Ru", 2.764, 0.009, 12.805], ["Ru", 1.382, 2.313, 12.887], ["Ru", 0.001, 4.662, 12.869], ["Ru", 6.89, 7.0, 12.883], ["Ru", 5.542, 0.027, 12.903], ["Ru", 4.131, 2.318, 12.882], ["Ru", 2.776, 4.671, 12.856], ["Ru", 1.37, 6.978, 12.815], ["Ru", 1.373, 8.552, 10.734], ["Ru", -0.006, 1.557, 10.745], ["Ru", 6.906, 3.881, 10.743], ["Ru", 5.527, 6.214, 10.757], ["Ru", 4.16, 8.548, 10.752], ["Ru", 2.757, 1.567, 10.734], ["Ru", 1.384, 3.886, 10.75], ["Ru", 8.267, 6.213, 10.74], ["Ru", 6.895, 8.546, 10.74], ["Ru", 5.527, 1.561, 10.744], ["Ru", 4.144, 3.888, 10.736], ["Ru", 2.768, 6.214, 10.734], ["Rh", 3.727, 5.471, 17.285], ["Rh", 2.678, 8.479, 17.238], ["Rh", 3.635, 2.591, 17.329], ["Rh", 6.694, 8.662, 17.875], ["Rh", 6.98, 2.085, 17.354], ["Rh", 7.008, 5.858, 17.336], ["Si", 0.35, 9.132, 16.797], ["Si", 1.158, 2.582, 16.883], ["Si", 1.179, 5.411, 16.891], ["Si", 5.58, 3.982, 16.995], ["Si", 4.98, 7.409, 16.922], ["Si", 4.771, 0.529, 17.035], ["Si", 2.585, 6.903, 18.878], ["Si", 2.655, 0.915, 18.791], ["Si", 2.663, 4.062, 18.896], ["Si", 7.324, 7.037, 19.429], ["Si", 7.347, 0.983, 19.474], ["Si", 7.195, 3.968, 19.015], ["Rh", 0.759, 5.445, 19.391], ["Rh", 0.814, 8.68, 19.43], ["Rh", 0.824, 2.525, 19.346], ["Rh", 4.873, 7.147, 19.536], ["Rh", 4.925, 0.952, 19.553], ["Rh", 4.93, 4.02, 19.556], ["Rh", 6.818, 5.502, 21.185], ["Rh", 6.82, 8.663, 21.18], ["Rh", 6.834, 2.572, 21.172], ["Rh", 2.604, 7.091, 21.219], ["Rh", 2.622, 0.944, 21.191], ["Rh", 2.594, 4.024, 21.236], ["Si", 4.445, 5.558, 21.39], ["Si", 4.429, 8.684, 21.361], ["Si", 4.443, 2.502, 21.399], ["Si", 0.825, 5.567, 21.924], ["Si", 0.86, 8.685, 21.903], ["Si", 0.844, 2.467, 21.913]]}, "run_times": ["r²SCAN relaxation of a bulk crystal, in our DFT code (2 atoms): 7 s on 8 vCPUs (AMD EPYC).", "r²SCAN relaxation of a bulk crystal, in our DFT code (8 atoms): 17 s on 16 vCPUs (AMD EPYC).", "r²SCAN relaxation of the bulk crystals on their common plane lattice, in our DFT code (8 atoms): 34 s on 16 vCPUs (AMD EPYC).", "search for the stack's forms with the learned potentials PET-MAD-XS and PET-MAD, 2 runs (132 atoms): 597 to 1,572 s each on 16 vCPUs (AMD EPYC, Intel Xeon).", "r²SCAN relaxation of the stack, in our DFT code, 7 runs (130 to 136 atoms): 649 to 3,473 s each on 16 vCPUs (AMD EPYC, Intel Xeon).", "r²SCAN single point of a strained bulk crystal, in our DFT code (8 atoms): 250 s on 16 vCPUs (Intel Xeon).", "r²SCAN single point, in our DFT code, 2 runs (132 atoms): 2,114 to 2,548 s each on 32 vCPUs (Intel Xeon).", "r²SCAN relaxation of one of the parted halves, in our DFT code, 2 runs (60 to 72 atoms): 111 to 125 s each on 16 vCPUs (Intel Xeon, Intel Xeon 6975P-C).", "r²SCAN single point, in our DFT code, 2 runs (60 to 72 atoms): 1,266 to 2,736 s each on 16 vCPUs (Intel Xeon, Intel Xeon 6975P-C).", "PBEsol relaxation of a bulk crystal, in our DFT code (2 atoms): 10 s on 8 vCPUs (AMD EPYC).", "PBEsol relaxation of a bulk crystal, in our DFT code (8 atoms): 24 s on 16 vCPUs (AMD EPYC).", "PBEsol single point, in our DFT code, 2 runs (60 to 72 atoms): 248 to 918 s each on 16 vCPUs (AMD EPYC, Intel Xeon Platinum 8375C).", "RPBE relaxation of a bulk crystal, in our DFT code (2 atoms): 7 s on 8 vCPUs (AMD EPYC).", "RPBE relaxation of a bulk crystal, in our DFT code (8 atoms): 48 s on 16 vCPUs (Intel Xeon).", "RPBE single point, in our DFT code, 2 runs (60 to 72 atoms): 483 to 691 s each on 16 vCPUs (AMD EPYC 9755, Intel Xeon 6975P-C).", "PBEsol single point, in our DFT code (132 atoms): 524 s on 32 vCPUs (AMD EPYC).", "RPBE single point, in our DFT code (132 atoms): 799 s on 32 vCPUs (Intel Xeon).", "r²SCAN transmission in our DFT code, 2 runs (252 atoms): 3,318 to 3,955 s each on 32 vCPUs (AMD EPYC 9755).", "PBEsol transmission in our DFT code (252 atoms): 1,578 s on 32 vCPUs (AMD EPYC).", "LAK transmission in our DFT code, in which at least one calculation stopped for want of memory (252 atoms): 1,240 s on 32 vCPUs (AMD EPYC 9755).", "LAK transmission in our DFT code (252 atoms): 4,531 s on 32 vCPUs (AMD EPYC)."]}